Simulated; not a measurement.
{"formula": "Mn8Ge", "space_group": "Fmmm", "property": "orbital make-up of the electronic states", "method": {"name": "r²SCAN, with Löwdin's projections of the states", "program": "our DFT code", "known_error": "In our tests on 61 crystals, our DFT code and VASP agreed within 0.05 eV on a centre and 1 point on a share nine times in ten, but another choice of orbitals often changes a share by 10 to 60% of itself, and typically moves a centre by 0.1 eV, or by 0.3 for an early metal's d and 0.7 for a metal's p."}, "notes": ["Our DFT code projects the states on free atoms' orbitals, made orthogonal by Löwdin's method, and our own script averages over energy, so counts and shares are approximate.", "A shell's centre is the mean energy of the middle 80% of its filled states, over all its element's atoms, and its marks are the means around their 10% and 90% points. Its count includes its share of the bonds, so a formally empty shell has one too.", "Energies are from the Fermi level, and states are counted down to −12 eV, or −17 for Ge 4s and Ge 4p. A shell may have gaps between its marks, so its centre is a mean and needn't be a level. Weight in a distant band can pull a mark far out, and the centre too.", "Densities of states are of both spins, and are converged to about 5%, except beside narrow peaks and in dips. Those at the Fermi level are averaged over about 0.1 eV, so beside a steep edge they take in its tail.", "The rest of the states lies in shells that aren't named, such as most elements' outer s, or in no orbital, as between the atoms. Most metals' empty p shells aren't projected on, so their neighbours' counts and shares take in part of that weight.", "The remaining notes are on the crystal's structure and ground state.", "r²SCAN can give a metal moments that are too large, or that the real one lacks, and can choose the wrong order.", "r²SCAN's large moments on Mn made several metals' volumes over 5% too large in our tests."], "caution": "The crystal's structure or ground state is in some doubt; see the notes after the results.", "values": {"filled_shells": {"Mn 3d": {"electrons_per_atom": 5.6, "centre_eV": -3.53, "lower_mark_eV": -4.7, "upper_mark_eV": -1.4}, "Ge 4s": {"electrons_per_atom": 1.6, "centre_eV": -9.38, "lower_mark_eV": -10.7, "upper_mark_eV": -3.4}, "Ge 4p": {"electrons_per_atom": 3.7, "centre_eV": -3.88, "lower_mark_eV": -6.4, "upper_mark_eV": -1.1}}, "states_at_the_fermi_level_per_eV_per_atom": 0.58, "mean_states_per_eV_per_atom_in_ranges_from_the_fermi_level": {"−1.5 to 0 eV": 0.55, "−0.3 to 0 eV": 0.59, "0 to 0.3 eV": 0.64, "0 to 1.5 eV": 1.28}, "shares_at_the_fermi_level_percent": {"Mn 3d": 74, "Ge 4p": 4, "Ge 4s": 1, "the rest": 21}, "states_at_the_fermi_level_per_eV_per_atom_of_its_element": {"Mn 3d": 0.48, "Ge 4s": 0.029, "Ge 4p": 0.21}}, "structure": {"cell": {"a": 4.208, "b": 9.92, "c": 12.738}, "sites": [["Mn", "8h", 0, 0.3344, 0], ["Mn", "8i", 0, 0, 0.3316], ["Mn", "16m", 0, 0.1683, 0.1682], ["Ge", "4a", 0, 0, 0]], "relaxed_in": "r²SCAN", "starting_structure": "a calculated one from the Alexandria database"}, "ground_state": {"method": "r²SCAN", "program": "our DFT code", "energy_above_hull_meV_per_atom": 28, "magnetic_order": "antiferromagnetic", "kind_of_order_is_decided_in_this_method": false}, "notes_on_the_results": {"notes": ["Within 1.5 eV of the Fermi level the density of states, per eV and atom and averaged over about 0.1 eV, is highest (1.80) at +1.30 eV. Within 1.5 eV of the Fermi level it is lowest (0.45) at −1.25 eV.", "The remaining notes are on the crystal's structure and ground state.", "The magnetic order is undecided, since the lowest states are too close to rank with confidence."]}, "run_times": {"this_property": ["Our DFT code, r²SCAN single point with density of states (18 atoms, 324 k-points, 2,023-point k-mesh for the density of states, spin-polarised): 3.0 min on 16 vCPUs (AMD EPYC)."]}}